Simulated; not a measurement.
{"formula": "Ta2O5", "space_group": "C2/c", "property": "effective masses", "method": {"name": "r²SCAN without spin–orbit coupling or phonons, as the bare bands' conductivity masses, averaged over each edge's carriers at 300 K", "program": "The DFT code and BoltzTraP2 26.3.1"}, "notes": ["A carrier's mass is the harmonic mean over directions.", "The distance to the next band is the least at one k-point, among the states within 0.1 eV of the edge.", "Spin–orbit coupling on its heavy atoms can change the masses markedly.", "Coordinates of k are in the reciprocal axes of the conventional cell.", "The remaining notes are on the crystal's structure and ground state.", "In a wide-gap oxide of Ti, V, Nb, Ta, Mo or W, the gap in r²SCAN is typically 0 to 15% below the measured edge of absorption, by our tests."], "caution": "Some of these results are doubtful; see the notes after them.", "structure": {"cell": {"a": 12.82, "b": 4.867, "c": 5.534, "beta": 103.83}, "sites": [["Ta", "8f", 0.1402, 0.2463, 0.2654], ["O", "4e", 0, 0.1031, 0.25], ["O", "8f", 0.1102, 0.4453, 0.9751], ["O", "8f", 0.2049, 0.0706, 0.6275]], "relaxed_in": "r²SCAN", "starting_structure": "a calculated one from the Open Quantum Materials Database"}, "values": {"electron_mass_mₑ": 2.7, "electron_masses_by_direction_mₑ": {"at 4° from c": 2.3, "along b": 2.9, "at 4° from the normal to the bc plane": 3.1}, "electron_density_of_states_mass_mₑ": 5.9, "effective_density_of_conduction_states_at_300_K_per_cm3": 3.6e+20, "conduction_bottom_at": "near k = (0.17, 0.44, −0.08)", "distance_to_the_next_conduction_band_eV": 0.23, "hole_mass_mₑ": 4.0, "hole_masses_by_direction_mₑ": {"along b": 2.2, "at 5° from c": 4.8, "at 5° from the normal to the bc plane": 12}, "hole_density_of_states_mass_mₑ": 4.7, "effective_density_of_valence_states_at_300_K_per_cm3": 2.6e+20, "valence_top_at": "Γ", "distance_to_the_next_valence_band_eV": 0.2}, "ground_state": {"method": "r²SCAN", "program": "dft", "energy_above_hull_meV_per_atom": 0, "magnetic_order": "none"}, "notes_on_the_results": {"on_the_method": {"known_error": "We have no test on bands as narrow as its holes', whose masses depend strongly on the functional, and whose real carriers often hop as small polarons, while in our tests the electrons' masses of 12 semiconductors were 8% off HSE06's."}}, "run_times": {"this_property": ["r²SCAN single point with band energies, 5 runs (14 atoms, 60 k-points): from 5 s (bands at 104 k-points) to 13 s (bands at 260 k-points) on 16 vCPUs, summing to 49 s.", "r²SCAN single point with band energies (14 atoms, 60 k-points, bands at 1 k-point): 6 s on 4 vCPUs (AMD EPYC).", "BoltzTraP2, band interpolation and Boltzmann transport (14 atoms, 7 bands, 612 irreducible k-points): 10 s on 4 vCPUs (AMD EPYC).", "Together these used 14 vCPU-minutes."]}}